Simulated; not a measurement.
{"formula": "FeIn(BO3)2", "space_group": "R-3", "property": "surface energy and band edges", "of": {"face": "(0 1 -1 2)", "termination": "half a plane of B2O2, with 2 O at 0.99 Å beneath it as cut"}, "method": {"name": "r²SCAN+U (U = 2.5 eV on Fe) on a slab, with HSE06 for the band edges that are marked so", "program": "dft", "known_error": "Magnets with a gap are untested, and on ten faces of other crystals ionisation energies were on average 0.8 eV too low in r²SCAN and 0.4 eV off in HSE06, and up to 1.7 and 1.1 too low. No slab in those tests had a U."}, "notes": ["The slab was started in the crystal's magnetic order, and no other was tried at the face.", "The band edges are the crystal's own, and leave out the face's states in the gap.", "The moments are sizes, for each element's outermost atoms, however deep those lie. Each is within a sphere whose radius is about 0.4 of its atom's shortest bond, so a change in that bond at the face changes the value by that alone.", "The cut leaves half of one plane on each side, and a face that ends in a whole plane can have very different values.", "The cut breaks 7.4 B–O (1.38 Å) and 7.4 In–O (2.18 Å) bonds per nm², for the two new faces together.", "With a U, the d or f electrons at a face may have several states, and no other was sought.", "The slab is bare and stoichiometric. A learned potential (PET-OMat) chose its cut and starting positions, from which r²SCAN+U relaxed it, with its middle held. A reconstruction may have been missed.", "The remaining notes are on the crystal's structure and ground state.", "In our tests on oxides, the gap in r²SCAN with a U missed measured ones by 0.5 eV on average, and was about as often too wide as too narrow.", "r²SCAN+U can choose the wrong magnetic order, or give one to a crystal that really has none."], "caution": "Some of these results are doubtful; see the notes after them.", "structure": {"cell": {"a": 4.74, "c": 15.019}, "sites": [["Fe", "3a", 0, 0, 0], ["In", "3b", 0, 0, 0.5], ["B", "6c", 0, 0, 0.2541], ["O", "18f", 0.0162, 0.2981, 0.7468]], "relaxed_in": "r²SCAN+U (U = 2.5 eV on Fe)", "starting_structure": "a calculated one, made by putting other elements into a structure from the Materials Project or the Crystallography Open Database and relaxing it with the learned potential PET-OMat", "slab": {"atoms": 60, "thickness_A": 21.6, "surface_cell": {"a": 4.74, "b": 5.71, "gamma": 90.0}}}, "values": {"surface_energy_J_per_m2": 1.06, "ionisation_energy_eV": 7.9, "electron_affinity_eV": 5.28, "ionisation_energy_hse06_eV": 8.71, "electron_affinity_hse06_eV": 4.99, "gap_at_face_eV": 2.47, "filled_surface_states_above_valence_top_eV": 0.15, "tensile_surface_stress_averaged_over_directions_N_per_m": 1.2, "outer_atoms_move_out_from_slab_middle_A": {"O": -0.2, "B": -0.58}, "moment_within_spheres_of_topmost_atoms_μB": {"Fe": 3.9}, "their_moment_within_spheres_in_the_crystal_μB": {"Fe": 4.08}}, "ground_state": {"method": "r²SCAN+U", "program": "dft", "energy_above_hull_meV_per_atom": 3, "magnetic_order": "antiferromagnetic"}, "notes_on_the_results": {"notes": ["Relaxing forms new B–O bonds of 1.41 Å in place of severed ones.", "It moves O atoms by up to 1.0 Å, so the values are of a face that has rearranged, and may no longer end as it was cut.", "Another cut of this face gives 1.06 J/m²."]}, "run_times": {"this_property": ["The learned potential PET-OMat, first guess at the structure, which DFT may not use (20 atoms): 9 s on 4 vCPUs (Intel Xeon).", "The learned potential PET-OMat, screening and relaxations of candidate slabs, 4 runs: from 1.9 min (at most 96 atoms, 1 face) to 11 min (at most 200 atoms, 5 faces) on 16 vCPUs, summing to 18 min.", "r²SCAN+U relaxation in a fixed cell (40 atoms, 12 k-points, spin-polarised, cell with vacuum, 5 steps): 5 s on one H100 GPU.", "r²SCAN+U relaxation in a fixed cell, 7 runs (spin-polarised, cell with vacuum): from 21 s (40 atoms, 12 k-points, 5 steps) to 2.3 min (100 atoms, 6 k-points, 5 steps) on 16 vCPUs, summing to 9.1 min.", "r²SCAN+U single point, 3 runs (spin-polarised): from 15 s (20 atoms, 80 k-points) to 74 s (40 atoms, 15 k-points, cell with vacuum) on 4 vCPUs, summing to 2.0 min.", "r²SCAN+U single point, 12 runs (spin-polarised): from 9 s (20 atoms, 63 k-points) to 2.5 min (100 atoms, 9 k-points, cell with vacuum) on 16 vCPUs, summing to 8.6 min.", "r²SCAN+U single point with band energies, 5 runs (spin-polarised): from 8 s (20 atoms, 48 k-points, bands at 1 k-point) to 7.2 min (100 atoms, 9 k-points, bands at 20 k-points, cell with vacuum) on 16 vCPUs, summing to 15 min.", "HSE06 single point with band energies (20 atoms, 48 k-points, bands at 1 k-point, spin-polarised): 44 s on 16 vCPUs (Intel Xeon).", "HSE06 single point, 4 runs (spin-polarised, cell with vacuum): from 48 s (40 atoms, 6 k-points) to 2.2 min (40 atoms, 9 k-points) on 16 vCPUs, summing to 6.0 min.", "Together these used 16 vCPU-hours and 5 s of an H100.", "These runs were for 4 cuts of its faces together."]}}